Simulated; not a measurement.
{"formula": "Pt3AgP", "space_group": "C2/m", "property": "relaxed structure and formation energy", "method": {"name": "r²SCAN", "program": "our DFT code", "known_error": "On compounds other than oxides and halides in our tests, it missed measured formation enthalpies by 0.06 eV per atom and volumes by 1.6% on average. Its competing phases and elements may have used any of our builds. Put on one zero, their energies agreed within 0.13 meV per atom in nine of ten, but about one magnetic run in fifty ended in another state."}, "notes": ["A learned potential took the relaxation's first steps, and DFT finished it. No distortion of lower symmetry was looked for, except any that an order of spins or orbitals brings, so the crystal may be unstable against one.", "The values with spin–orbit coupling rest on a further run, with no atom moved. All the others leave it out. In our tests on six compounds, our DFT code and VASP differed by 0.01 eV per atom on average in the coupling's effect on the formation energy.", "The hull is built from a list of measured and predicted phases of these elements, in the same method. Most of those were relaxed by a learned potential and then loosely by DFT, which in a few left the potential's cell as it was.", "In our tests the cohesive energies of 22 transition metals missed by 0.4 eV per atom on average, and a compound carries its elements' errors in proportion.", "The states at the Fermi level are averaged over about 0.1 eV.", "A label such as Pt1 counts that element's sites, in the structure's order.", "The formation energy is relative to fcc Pt, fcc Ag and black P (measured enthalpies usually start from red P or else from white P, which lies higher).", "Our list of phases has no other structure of this formula, so none was compared."], "values": {"formation_energy_eV_per_atom": -0.3, "energy_above_hull_meV_per_atom": 28, "cohesive_energy_eV_per_atom": 4.96, "band_gap_eV": 0.0, "states_at_fermi_level_per_eV_per_atom": 0.32, "unenhanced_sommerfeld_coefficient_mJ_per_K2_per_mol_of_atoms": 0.76, "density_g_per_cm3": 14.43, "volume_Å3_per_atom": 16.67, "magnetic_order": "none", "formation_energy_with_spin_orbit_eV_per_atom": -0.263, "band_gap_with_spin_orbit_eV": 0.0, "states_at_fermi_level_with_spin_orbit_per_eV_per_atom": 0.34, "dimensions_of_bonding": 3, "is_polar": false, "nearest_neighbours_Å": {"Pt–P": 2.26, "Ag–Ag": 2.83}, "neighbours": {"Pt1": "2 P at 2.26 and 2.35 Å (107° apart), 6 Pt at 2.73 to 2.97 Å and 2 Ag at 2.84 Å", "Pt2": "2 P at 2.28 and 2.35 Å (100° apart), 6 Pt at 2.73 to 2.97 Å and 3 Ag (1 at 2.84, 1 at 3.16 and 1 at 3.28 Å)", "Ag": "2 Ag at 2.83 and 2.87 Å and 8 Pt (4 at 2.84, 2 at 3.16 and 2 at 3.28 Å)", "P": "6 Pt (1 at 2.26, 2 at 2.28 and 3 at 2.35 Å) [distorted PPt₆ trigonal prism]"}, "lowest_mixture_of_other_formulas": [{"formula": "Pt5P2", "space_group": "C2/c", "share_of_atoms": 0.7, "formation_energy_eV_per_atom": -0.445, "structure_is_from": "the Materials Project"}, {"formula": "PtAg2", "space_group": "P-3m1", "share_of_atoms": 0.3, "formation_energy_eV_per_atom": -0.057, "structure_is_from": "Alexandria"}], "energy_above_that_mixture_meV_per_atom": 28}, "structure": {"cell": {"a": 11.559, "b": 5.671, "c": 5.338, "beta": 107.69}, "sites": [["Pt", "4i", 0.0292, 0, 0.2706], ["Pt", "8j", 0.1957, 0.241, 0.7103], ["Ag", "4i", 0.4551, 0, 0.7225], ["P", "4i", 0.1647, 0, 0.0416]], "relaxed_in": "r²SCAN", "before_relaxation": {"source": "a calculated one from the Alexandria database", "space_group": "C2/m", "cell": {"a": 10.379, "b": 5.748, "c": 5.852, "beta": 106.54}, "sites": [["Pt", "4i", 0.0428, 0, 0.2879], ["Pt", "8j", 0.2079, 0.2448, 0.7129], ["Ag", "4i", 0.459, 0, 0.7176], ["P", "4i", 0.1636, 0, 0.0041]]}}, "notes_on_the_results": {"notes": ["No lower state came from starting with parallel spins."]}, "run_times": {"relaxation_and_ground_state": ["The learned potential PET-MAD, first guess at the structure, which DFT may not use (10 atoms): 13 s on 4 vCPUs (AMD EPYC).", "Our DFT code, r²SCAN single point, 2 runs (10 atoms): 14 s (192 k-points, light settings) and 16 s (72 k-points, spin-polarised) on 4 vCPUs (AMD EPYC).", "Our DFT code, r²SCAN single point, 3 runs (10 atoms): from 6 s (192 k-points, spin-polarised, light settings) to 15 s (540 k-points) on 16 vCPUs (AMD EPYC), summing to 31 s.", "Our DFT code, r²SCAN relaxation, 2 runs (10 atoms): 10 s (245 k-points, 4 steps) and 18 s (288 k-points, 14 steps) on 16 vCPUs (AMD EPYC).", "Our DFT code, r²SCAN single point with band energies (10 atoms, 270 k-points, bands at 353 k-points): 18 s on 16 vCPUs (AMD EPYC).", "Our DFT code, r²SCAN single point with density of states (10 atoms, 135 k-points, 1,080-point k-mesh for the density of states): 13 s on 16 vCPUs (AMD EPYC).", "Our DFT code, r²SCAN+SOC single point with density of states (10 atoms, 135 k-points, 1,080-point k-mesh for the density of states): 41 s on 16 vCPUs (AMD EPYC).", "Together these used 38 vCPU-minutes."]}}